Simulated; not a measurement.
{"formula": "AgTaO3", "space_group": "R3c", "property": "the gap and the moments in a hybrid functional", "method": {"name": "a hybrid functional, starting from the crystal as relaxed in r²SCAN", "program": "dft", "settings": {"hybrid": "B3LYP"}, "run_in": "B3LYP", "as_run": ["The DFT code calculated the crystal as relaxed in r²SCAN, with no atom moved, in B3LYP, which has 20% exact exchange at every range, with parameters fitted to molecules."], "in_general": "Bands and any moments are made self-consistent in the hybrid from the ground state's magnetic order, with atoms held and without spin–orbit coupling. The less a crystal screens, the more exact exchange it needs. In our tests against 125 nonmagnetic solids' measured gaps, HSE06 was mostly nearer where PBE0 gave under 5 eV, which averaged 0.5 too wide. PBE0 was nearer above. Beyond 6.5 eV both fell short. The DFT code gives the levels and the moments, and our own scripts find the band edges among them."}, "notes": ["The DFT code calculated the crystal as relaxed in r²SCAN, with no atom moved, in B3LYP, which has 20% exact exchange at every range, with parameters fitted to molecules."], "structure": {"cell": {"a": 5.522, "c": 13.766}, "sites": [["Ag", "6a", 0, 0, 0], ["Ta", "6a", 0, 0, 0.2511], ["O", "18b", -0.0006, 0.4417, 0.4982]], "relaxed_in": "r²SCAN", "starting_structure": "a measured one from the Crystallography Open Database"}, "values": {"band_gap_by_B3LYP_in_eV": 3.79}, "notes_on_the_results": {"notes": ["Band gap (B3LYP): 3.79 eV, indirect, from a point near k = (0.53, 0, 0.11) to the zone-boundary point k = (0, 0.5, 1). The least direct gap is 3.88 eV, at the zone-boundary point k = (0, 0.5, 1). r²SCAN's own gap is 2.34 eV, and its least direct gap is 2.43 eV. Here k is in the reciprocal axes of the conventional cell."]}, "run_times": {"this_calculation": ["B3LYP single point with band energies (10 atoms, 4×4×4 k-mesh, bands at 2 k-points): 19 s on 16 vCPUs (AMD EPYC)."]}}